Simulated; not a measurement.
{"material": "amorphous Si₂₁As₁₃Se₆₆", "family": "infrared chalcogenide glasses", "design": {"base": "Se", "second": "Si", "second_percent": 21, "third": "As", "third_percent": 13, "fourth": null, "fourth_percent": 0}, "nominal_atomic_percent": {"As": 13.0, "Se": 66.0, "Si": 21.0}, "method": "One cell of this glass, which learned potentials quenched from the melt and DFT then relaxed. One cell's values scatter about the glass's. The melts were cooled under a load, which was chosen to bring six trial glasses near their measured densities. So fast a quench leaves more disorder than a real glass has, and the composition may really crystallise or unmix. VASP then calculated the cells in r²SCAN+rVV10 at one k-point, without spin. A cell counts as relaxed if no force is over 0.15 eV/Å. A learned potential proposes how the ions follow a strain or a field, and directions in which it slides are pinned. That can leave one cell's modulus a fifth too high. The moduli are Voigt's averages, an upper bound. Neighbours are counted within 0.4 Å of the sum of their covalent radii but not across four-membered rings, and their means are over the atoms. The mean bond length averages each kind of bond's median. The formation energy is from the elements' crystals and molecules, whose runs had their own cutoff and k-meshes, with no correction. The electrons' responses are plain r²SCAN's. The spectrum is of independent electrons on a finer mesh, with the empty bands raised by HSE06's shift. Tauc's line is fitted where α is 100,000 to 400,000 per cm. The index is at 1550 nm, from that spectrum alone. The index leaves out the defects' absorption, below the Tauc gap or under 0.25 eV in r²SCAN. A nearly gapless cell's index can be a fifth from the others'.", "check_against_measurements": {"summary": "Against measurements on chalcogenide films and glasses, this method's mean error, and its root-mean-square error in a change, were: density 3% low and 4% (32 cases, and 1 with no value); Young's modulus 14% low and 20% (32 cases); index 7% high and 11% (18 cases); dielectric constant κ 4% high and 24% (8 cases, and 2 with no value); Tauc gap 22% low and 29% (27 cases). Over amorphous materials of all sorts, they were 1% high and 2% for 50 bond lengths, and 1% high and 13% for 53 coordination numbers. Between like materials the Tauc gap did no better than predicting no change. There were too few cases to judge dielectric constant κ. No formation energy or thermal conductivity was compared.", "properties": {"density": {"bar": "met", "least_change_taken_as_resolved": "10%"}, "Young's modulus": {"bar": "missed, with an error in a change of 20%, against a bar of 13% and 44% for predicting no change", "least_change_taken_as_resolved": "22%"}, "refractive index": {"bar": "missed, with an error in a change of 11%, against a bar of 3.5% and 22% for predicting no change", "least_change_taken_as_resolved": "13%"}, "mean bond length": {"bar": "missed, with an error in a change of 2.7% among films, against a bar of 2% and 22% for predicting no change", "least_change_taken_as_resolved": "4%"}, "mean coordination number": {"bar": "missed, with an error in a change of 13% (15% among films), against a bar of 10% and 69% for predicting no change", "least_change_taken_as_resolved": "17%"}}, "failed": {"Tauc gap, between like materials": "an error in a change of 29%, against a bar of 9% and 24% for predicting no change"}}, "atoms_in_the_cell": {"As": 14, "Se": 67, "Si": 21}, "density_g_per_cm3": 3.675, "mean_coordination": 2.549, "mean_bond_length_angstrom": 2.334, "formation_energy_ev_per_atom": -0.279, "static_dielectric_constant": 6.829, "refractive_index": 2.281, "tauc_gap_ev": 2.249, "electronic_dielectric_constant": 5.205, "hse06_gap_between_levels_at_gamma_ev": 2.476, "failures": ["It gave no elastic constants. They came out unstable, which this method's noise can cause."], "structure_from_the_learned_potential": {"cubic_cell_side_angstrom": 14.606, "positions_angstrom": {"As": [[3.402, 0.348, 8.27], [6.466, 8.363, 6.052], [12.306, 2.525, 10.83], [14.337, 10.832, 4.142], [7.41, 14.09, 5.574], [11.861, 10.364, 10.895], [6.887, 11.584, 8.036], [1.933, 8.78, 2.371], [1.269, 4.685, 12.491], [11.622, 13.956, 9.985], [3.973, 11.892, 1.329], [6.026, 6.344, 14.369], [12.182, 12.79, 13.522], [10.386, 7.461, 9.938]], "Se": [[2.089, 2.165, 9.168], [6.845, 9.195, 8.276], [5.459, 2.971, 7.477], [5.406, 0.31, 9.678], [1.919, 3.522, 2.19], [8.015, 11.764, 5.924], [12.683, 3.829, 1.59], [7.313, 8.363, 0.202], [8.378, 13.938, 3.366], [2.299, 13.665, 1.393], [11.14, 2.473, 12.965], [1.964, 13.308, 9.283], [10.215, 10.813, 3.022], [10.654, 8.665, 5.993], [0.069, 12.692, 5.62], [0.026, 1.786, 14.088], [10.272, 5.272, 10.955], [7.018, 6.145, 6.857], [8.949, 8.462, 11.65], [9.078, 0.465, 7.086], [8.967, 2.117, 0.991], [9.173, 14.477, 0.319], [13.605, 2.658, 6.656], [11.448, 10.5, 14.08], [4.83, 7.762, 11.607], [13.876, 11.375, 9.933], [14.142, 9.136, 7.013], [4.281, 8.134, 2.384], [10.405, 13.22, 11.999], [1.339, 7.048, 3.955], [12.549, 8.314, 2.383], [13.568, 0.437, 10.841], [7.269, 5.216, 12.633], [4.027, 8.363, 6.117], [2.231, 9.619, 12.989], [10.718, 10.496, 8.719], [3.399, 5.698, 8.215], [10.466, 1.466, 9.703], [14.424, 0.926, 3.247], [10.359, 6.329, 14.581], [4.297, 4.921, 4.539], [4.618, 3.777, 11.143], [5.657, 12.665, 14.361], [2.093, 10.639, 3.914], [9.08, 7.098, 3.481], [3.267, 0.639, 12.878], [11.373, 13.92, 0.931], [12.49, 12.556, 6.497], [12.78, 5.926, 4.797], [5.197, 1.381, 1.561], [1.379, 6.532, 10.929], [6.718, 1.246, 12.843], [12.535, 8.081, 10.876], [7.674, 2.837, 4.556], [13.838, 11.831, 1.928], [2.612, 9.63, 9.221], [7.01, 5.155, 1.648], [4.952, 12.647, 3.407], [4.665, 12.08, 7.159], [10.163, 4.062, 7.135], [4.899, 11.632, 10.981], [11.012, 1.846, 4.177], [1.037, 3.586, 5.827], [2.472, 5.984, 14.232], [13.567, 5.213, 12.834], [3.309, 0.995, 4.705], [12.75, 6.064, 8.23]], "Si": [[5.133, 0.264, 14.163], [14.554, 2.529, 1.631], [9.182, 6.401, 12.596], [3.707, 9.719, 11.228], [3.857, 3.609, 9.005], [5.015, 5.08, 6.717], [12.326, 4.543, 6.574], [3.897, 14.548, 2.761], [10.691, 8.687, 3.67], [12.948, 3.347, 13.986], [8.551, 6.79, 1.298], [3.555, 11.695, 9.112], [12.578, 7.517, 6.461], [2.736, 7.425, 12.519], [12.044, 10.47, 1.668], [4.87, 1.521, 11.523], [1.515, 2.231, 4.023], [8.958, 1.52, 3.199], [9.528, 2.307, 5.824], [12.839, 10.841, 7.965], [3.582, 7.078, 4.295]]}}, "structure_relaxed_by_dft": {"cubic_cell_side_angstrom": 14.629, "positions_angstrom": {"As": [[3.428, 0.362, 8.3], [6.653, 8.366, 6.115], [12.255, 2.559, 10.843], [14.342, 10.907, 4.184], [7.397, 14.141, 5.569], [11.818, 10.397, 10.891], [6.882, 11.648, 8.108], [1.728, 8.541, 2.515], [1.252, 4.459, 12.44], [11.687, 14.011, 9.985], [3.96, 11.957, 1.397], [6.028, 6.34, 14.274], [12.304, 12.878, 13.563], [10.505, 7.496, 9.899]], "Se": [[2.143, 2.21, 9.196], [6.918, 9.258, 8.34], [5.553, 2.97, 7.512], [5.418, 0.303, 9.744], [1.839, 3.633, 2.275], [7.996, 11.825, 5.988], [12.632, 3.87, 1.607], [7.292, 8.348, 0.216], [8.378, 13.931, 3.36], [2.279, 13.722, 1.466], [11.122, 2.46, 13.005], [1.903, 13.381, 9.275], [10.093, 10.677, 2.781], [10.694, 8.789, 5.907], [0.156, 12.722, 5.686], [14.621, 1.789, 14.204], [10.447, 5.334, 10.994], [7.167, 6.161, 7.003], [9.07, 8.529, 11.621], [9.063, 0.462, 7.093], [8.955, 2.083, 0.971], [9.124, 14.451, 0.329], [13.569, 2.683, 6.68], [11.716, 10.505, 14.011], [4.809, 7.75, 11.476], [13.802, 11.524, 9.959], [14.151, 9.182, 7.04], [4.1, 8.033, 2.32], [10.526, 13.28, 12.044], [1.425, 6.952, 4.321], [12.644, 8.357, 2.393], [13.608, 0.512, 10.85], [7.327, 5.334, 12.483], [4.218, 8.401, 6.123], [2.097, 9.375, 12.933], [10.708, 10.515, 8.683], [3.514, 5.734, 8.179], [10.435, 1.476, 9.741], [14.412, 0.989, 3.333], [10.386, 6.378, 14.589], [4.562, 4.967, 4.526], [4.683, 3.788, 11.152], [5.661, 12.779, 14.474], [2.052, 10.557, 3.808], [9.15, 6.982, 3.441], [3.259, 0.699, 12.949], [11.288, 13.822, 0.981], [12.576, 12.666, 6.512], [12.79, 5.97, 4.79], [5.138, 1.471, 1.628], [1.441, 6.244, 10.806], [6.704, 1.333, 12.934], [12.667, 8.168, 10.781], [7.669, 2.818, 4.541], [13.763, 11.959, 2.031], [2.459, 9.695, 9.198], [7.017, 5.091, 1.496], [4.893, 12.717, 3.503], [4.645, 12.127, 7.238], [10.164, 4.047, 7.149], [4.743, 11.605, 11.056], [11.011, 1.839, 4.172], [1.004, 3.582, 5.952], [2.605, 5.735, 14.075], [13.621, 5.149, 12.836], [3.277, 1.072, 4.772], [12.739, 6.104, 8.203]], "Si": [[5.12, 0.345, 14.256], [14.52, 2.59, 1.703], [9.268, 6.464, 12.577], [3.579, 9.661, 11.196], [3.925, 3.642, 9.008], [5.17, 5.092, 6.739], [12.301, 4.579, 6.554], [3.865, 0.006, 2.833], [10.7, 8.638, 3.582], [12.923, 3.339, 14.041], [8.549, 6.753, 1.267], [3.462, 11.729, 9.148], [12.578, 7.586, 6.443], [2.75, 7.237, 12.389], [12.085, 10.479, 1.629], [4.879, 1.543, 11.576], [1.479, 2.304, 4.089], [8.96, 1.493, 3.183], [9.523, 2.303, 5.823], [12.836, 10.904, 7.957], [3.692, 7.064, 4.358]]}}, "run_times": ["melt and quench on a learned NEP in LAMMPS, and an anneal on PET-MAD-S 1.6, 6 runs (98 to 102 atoms): 1,223 to 1,292 s each on 4 vCPUs (AMD EPYC).", "r²SCAN+rVV10 relaxation in VASP, 6 runs (98 to 102 atoms): 583 to 921 s each on 16 vCPUs (AMD EPYC, Intel Xeon).", "r²SCAN response to a field in VASP, 4 runs (98 to 102 atoms): 1,661 to 3,003 s each on 16 vCPUs (AMD EPYC, Intel Xeon).", "r²SCAN+rVV10 force constants in VASP, 4 runs (98 to 102 atoms): 415 to 853 s each on 16 vCPUs (AMD EPYC, Intel Xeon).", "r²SCAN+rVV10 elastic constants in VASP, 3 runs (98 to 102 atoms): 841 to 1,149 s each on 16 vCPUs (AMD EPYC).", "HSE06 levels in VASP, 4 runs (98 to 102 atoms): 137 to 297 s each on 16 vCPUs (AMD EPYC, Intel Xeon).", "r²SCAN optical spectrum in VASP, 4 runs (98 to 102 atoms): 418 to 819 s each on 16 vCPUs (AMD EPYC, Intel Xeon).", "r²SCAN+rVV10 elastic constants in VASP, with no result, 3 runs: 858 to 1,093 s each on 16 vCPUs (AMD EPYC, Intel Xeon)."]}